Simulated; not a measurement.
{"formula": "Ba6Mg5Ag", "space_group": "Cmmm", "property": "plasma frequency and Fermi velocity", "method": {"name": "r²SCAN", "program": "The DFT code and BoltzTraP2 26.3.1", "known_error": "In our tests on 28 metals, its plasma frequencies missed the measured ones by 13% in the median and were mostly too high, most of all in the magnets Fe and FeSn, at 1.7 and 2.6 times the measured."}, "notes": ["BoltzTraP2 interpolated the bands from 1296 irreducible k-points. The sums over the Fermi surface are at 300 K, without spin–orbit coupling. The plasma frequency is Drude's, unscreened. All electrons are taken to have one mean free path λ, which isn't calculated. Correlations that make electrons heavier are left out."], "structure": {"cell": {"a": 6.106, "b": 18.374, "c": 8.675}, "sites": [["Ba", "4k", 0, 0, 0.2615], ["Ba", "8n", 0, 0.3409, 0.2557], ["Mg", "2b", 0.5, 0, 0], ["Mg", "4i", 0, 0.1695, 0], ["Mg", "4j", 0, 0.1798, 0.5], ["Ag", "2c", 0.5, 0, 0.5]], "relaxed_in": "r²SCAN", "starting_structure": "a calculated one from the Alexandria database"}, "values": {"plasma_frequency_eV": 3.3, "rms_fermi_velocity_1e5_m_per_s": 4.58, "resistivity_times_mean_free_path_1e-16_ohm_m2": 21.8, "lowest_plasma_frequency_eV": 3.09, "highest_plasma_frequency_eV": 3.49, "resistivity_times_mean_free_path_along_best_axis_1e-16_ohm_m2": 19.4, "resistivity_times_mean_free_path_along_worst_axis_1e-16_ohm_m2": 24.1}, "ground_state": {"method": "r²SCAN", "program": "dft", "energy_above_hull_meV_per_atom": 35, "magnetic_order": "none"}, "notes_on_the_results": {"notes": ["The plasma frequency is 3.49 eV along a, 3.30 along b and 3.09 along c, with a root mean square of 3.30. On their own k-mesh, these sums have 0.80 states per eV and atom at the Fermi level.", "The resistivity times λ is 19.4 × 10⁻¹⁶ Ω m² along a, 22.4 along b and 24.1 along c, with a harmonic mean of 21.8."]}, "run_times": {"this_property": ["r²SCAN single point with band energies, 9 runs (12 atoms, 120 k-points): from 11 s (bands at 37 k-points) to 77 s (bands at 1,296 k-points) on 16 vCPUs (AMD EPYC), summing to 4.8 min.", "BoltzTraP2, band interpolation and Boltzmann transport, 5 runs (12 atoms, 10 bands): from 3 s (37 irreducible k-points) to 14 s (1,296 irreducible k-points) on 4 vCPUs (AMD EPYC), summing to 30 s.", "Together these used 79 vCPU-minutes."]}}